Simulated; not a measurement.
{"formula": "Ba2Ti3Se8", "space_group": "C2/m", "property": "effective masses", "method": {"name": "r²SCAN+rVV10 without spin–orbit coupling or phonons, as the bare bands' conductivity masses, averaged over each edge's carriers at 300 K", "program": "The DFT code and BoltzTraP2 26.3.1"}, "notes": ["A carrier's mass is the harmonic mean over directions.", "The distance to the next band is the least at one k-point, among the states within 0.1 eV of the edge."], "caution": "Some of these results are doubtful; see the notes after them.", "structure": {"cell": {"a": 15.352, "b": 7.495, "c": 6.617, "beta": 107.14}, "sites": [["Ba", "4i", 0.2556, 0, 0.8189], ["Ti", "2a", 0, 0, 0], ["Ti", "4h", 0, 0.2608, 0.5], ["Se", "4i", 0.0963, 0, 0.3882], ["Se", "4i", 0.3932, 0, 0.539], ["Se", "8j", 0.0934, 0.2412, 0.8905]], "relaxed_in": "r²SCAN+rVV10", "starting_structure": "a calculated one from the Alexandria database"}, "values": {"electron_mass_mₑ": 1.4, "electron_masses_by_direction_mₑ": {"along b": 0.52, "at 16° from a": 5.9, "at 16° from the normal to the ab plane": 12}, "electron_density_of_states_mass_mₑ": 2.5, "effective_density_of_conduction_states_at_300_K_per_cm3": 9.9e+19, "conduction_bottom_at": "Γ", "distance_to_the_next_conduction_band_eV": 0.28, "hole_mass_mₑ": 0.58, "hole_masses_by_direction_mₑ": {"along b": 0.26, "at 4° from c": 0.84, "at 4° from the normal to the bc plane": 16}, "hole_density_of_states_mass_mₑ": 1.6, "effective_density_of_valence_states_at_300_K_per_cm3": 5e+19, "valence_top_at": "Γ", "distance_to_the_next_valence_band_eV": 0.03}, "ground_state": {"method": "r²SCAN+rVV10", "program": "dft", "energy_above_hull_meV_per_atom": 106, "magnetic_order": "none"}, "notes_on_the_results": {"notes": ["The gap of these bands, 0.56 eV, is well under HSE06's with spin–orbit coupling, 1.04, so a light band's mass is probably too light.", "The remaining notes are on the crystal's structure and ground state.", "At its size, the gap in r²SCAN+rVV10 is typically 20 to 40% too narrow, by our tests, and can be under half the real one."], "on_the_method": {"known_error": "These bands' gap is far from HSE06's, which our tests don't cover, and a light band's mass can then be off by a factor of two or more."}}, "run_times": {"this_property": ["r²SCAN+rVV10 single point with band energies, 6 runs (13 atoms, 75 k-points): from 10 s (bands at 46 k-points) to 26 s (bands at 320 k-points) on 16 vCPUs, summing to 1.9 min.", "r²SCAN+rVV10 single point with band energies (13 atoms, 75 k-points, bands at 1 k-point): 15 s on 4 vCPUs (AMD EPYC).", "BoltzTraP2, band interpolation and Boltzmann transport (13 atoms, 6 bands, 824 irreducible k-points): 31 s on 4 vCPUs (AMD EPYC).", "Together these used 33 vCPU-minutes."]}}